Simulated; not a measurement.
{"formula": "Cs2AgAu", "space_group": "Amm2", "property": "electric field gradients and quadrupole couplings", "method": {"name": "r²SCAN", "program": "dft", "known_error": "These runs use's own PAW data, which differ from the ground state's."}, "notes": ["The gradients are for atoms at rest. Vzz is the tensor's principal value of largest size. A coupling is the size of eQVzz/h, for the isotope's tabulated quadrupole moment Q (Stone, IAEA, INDC(NDS)-0833, 2021). A site's number counts its element's sites in the structure's order.", "Spin–orbit coupling is left out, which can move the gradients at and beside Au. In our tests it moved some heavy elements' by next to nothing, and Bi's in Bi₂Se₃ by over half."], "caution": "Some of these results are doubtful; see the notes after them.", "structure": {"cell": {"a": 5.026, "b": 5.206, "c": 12.849}, "sites": [["Cs", "2a", 0, 0, 0], ["Cs", "2b", 0.5, 0, 0.2857], ["Ag", "2a", 0, 0, 0.6926], ["Au", "2b", 0.5, 0, 0.5886]], "relaxed_in": "r²SCAN", "starting_structure": "a calculated one from the Alexandria database"}, "values": {"sites": {"Cs1": {"Vzz_1e21_V_per_m2": -4.29, "asymmetry": 0.42, "isotope": "133Cs", "quadrupole_coupling_size_MHz": 0.355, "highest_NQR_line_MHz": 0.075}, "Cs2": {"Vzz_1e21_V_per_m2": -3.6, "asymmetry": 0.4, "isotope": "133Cs", "quadrupole_coupling_size_MHz": 0.299, "highest_NQR_line_MHz": 0.063}, "Ag": {"Vzz_1e21_V_per_m2": 8.26, "asymmetry": 0.81}, "Au": {"Vzz_1e21_V_per_m2": 20.2, "asymmetry": 0.95, "Vzz_axis": "along b", "isotope": "197Au", "quadrupole_coupling_size_MHz": 268, "highest_NQR_line_MHz": 153}}}, "ground_state": {"method": "r²SCAN", "program": "dft", "energy_above_hull_meV_per_atom": 24, "magnetic_order": "none"}, "notes_on_the_results": {"notes": ["By Löwdin's projections in the DFT code, Au's d orbitals hold 9.81 electrons, and dxy + dx²−y² − (dxz + dyz)/2 − dz² is 0.00, with z along the axis of Vzz. These counts move charge from anions to cations, so they compare only between sites with like neighbours, and to about 0.03 electron. A positive imbalance makes Vzz more positive, but uneven p orbitals, which aren't counted, often outweigh it.", "The gradient at Au is less sure than the known error says. Those of linear gold(I) were 11 to 38% too small, and those of square-planar gold(III) up to 1.9 mm/s off, most of all where the measured one is near zero.", "At Cs1, Cs2 and Ag, a coarser mesh of k-points may change the gradient by up to a quarter, or by 0.04 × 10²¹ V/m² where it is small.", "Where the asymmetry is near 1, Vzz's sign and axis say little.", "The remaining notes are on the crystal's structure and ground state.", "Learned potentials relaxed some other structures of this formula and put them higher, and DFT didn't calculate them, so one may still be lower.", "The ground state's bands, in r²SCAN, touch or overlap only slightly, and that functional can close a real gap."]}, "run_times": {"this_property": ["r²SCAN single point with electric field gradients (4 atoms, 6,318 k-points): 1.7 min on 16 vCPUs (Intel Xeon).", "r²SCAN single point with electric field gradients on a coarser k-mesh as a check (4 atoms, 2,304 k-points): 90 s on 4 vCPUs (Intel Xeon).", "r²SCAN single point (4 atoms, 216 k-points): 18 s on 4 vCPUs (Intel Xeon).", "Together these used 34 vCPU-minutes."]}}